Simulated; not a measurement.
{"formula": "VP4", "space_group": "C2/c", "property": "surface energy and band edges", "of": {"face": "(1 1 0)", "termination": "half a plane of P, with P at 0.57 Å beneath it as cut"}, "method": {"name": "r²SCAN on a slab", "program": "dft", "known_error": "Magnets with a gap are untested, and on ten faces of other crystals ionisation energies were on average 0.8 eV too low in r²SCAN and 0.4 eV off in HSE06, and up to 1.7 and 1.1 too low."}, "notes": ["The slab was started in the crystal's magnetic order, and no other was tried at the face.", "The moments are sizes, for each element's outermost atoms, however deep those lie. Each is within a sphere whose radius is about 0.4 of its atom's shortest bond, so a change in that bond at the face changes the value by that alone.", "The cut leaves half of one plane on each side, and a face that ends in a whole plane can have very different values.", "The cut breaks 8.1 P–P (2.19 to 2.22 Å) and 5.4 V–P (2.44 Å) bonds per nm², for the two new faces together.", "The slab's atoms weren't shaken in DFT, so any distortion that orders the orbitals at the face may have been missed. In our tests with a U on six faces whose ions have a choice of orbitals, shaking lowered two surface energies, by 12 and 23%.", "The slab is bare and stoichiometric. A learned potential (PET-OMat) chose its cut and starting positions, from which r²SCAN relaxed it, with its middle held. A reconstruction may have been missed.", "The remaining notes are on the crystal's structure and ground state.", "r²SCAN can choose the wrong magnetic order, or give one to a crystal that really has none."], "caution": "Some of these results are doubtful; see the notes after them.", "structure": {"cell": {"a": 5.308, "b": 11.088, "c": 6.072, "beta": 112.01}, "sites": [["V", "4e", 0, 0.0678, 0.25], ["P", "8f", 0.2227, 0.4112, 0.3228], ["P", "8f", 0.223, 0.2705, 0.8135]], "relaxed_in": "r²SCAN", "starting_structure": "a measured one from the Crystallography Open Database", "slab": {"atoms": 100, "thickness_A": 22.5, "surface_cell": {"a": 6.07, "b": 12.29, "gamma": 80.7}}}, "values": {"surface_energy_J_per_m2": 1.08, "ionisation_energy_eV": 5.12, "electron_affinity_eV": 4.83, "gap_at_face_eV": 0.29, "tensile_surface_stress_averaged_over_directions_N_per_m": 3.2, "outer_atoms_move_out_from_slab_middle_A": {"P": -0.64}, "moment_within_spheres_of_topmost_atoms_μB": {"V": 1.34}, "their_moment_within_spheres_in_the_crystal_μB": {"V": 1.62}}, "ground_state": {"method": "r²SCAN", "program": "dft", "energy_above_hull_meV_per_atom": 0, "magnetic_order": "antiferromagnetic"}, "notes_on_the_results": {"notes": ["Relaxing moves P atoms by up to 1.3 Å, so the values are of a face that has rearranged, and may no longer end as it was cut.", "A calculation of the band edges in HSE06 failed.", "The remaining notes are on the crystal's structure and ground state.", "Calculated moments can open a gap as narrow as this crystal's in one that is really a metal, as r²SCAN's do in TaSe₂, though a real gap may also be wider."]}, "run_times": {"this_property": ["The learned potential PET-OMat, first guess at the structure, which DFT may not use (20 atoms): 10 s on 4 vCPUs (AMD EPYC).", "The learned potential PET-OMat, screening and relaxations of candidate slabs, 4 runs: from 71 s (at most 96 atoms, 1 face) to 3.7 min (at most 96 atoms, 12 faces) on 16 vCPUs, summing to 8.6 min.", "r²SCAN relaxation in a fixed cell, 7 runs (spin-polarised, cell with vacuum): from 34 s (40 atoms, 10 k-points, 6 steps) to 5.8 min (80 atoms, 24 k-points, 8 steps) on 16 vCPUs (AMD EPYC), summing to 12 min.", "r²SCAN single point, 12 runs (spin-polarised): from 11 s (20 atoms, 108 k-points) to 3.5 min (80 atoms, 54 k-points, cell with vacuum) on 16 vCPUs (AMD EPYC), summing to 11 min.", "r²SCAN single point with band energies, 4 runs (spin-polarised): from 9 s (20 atoms, 72 k-points, bands at 1 k-point) to 4.2 min (80 atoms, 54 k-points, bands at 17 k-points, cell with vacuum) on 16 vCPUs (AMD EPYC), summing to 9.2 min.", "r²SCAN single point with band energies (20 atoms, 24 k-points, bands at 1 k-point, spin-polarised): 16 s on 4 vCPUs (AMD EPYC).", "HSE06 single point with band energies (20 atoms, 24 k-points, bands at 5 k-points, spin-polarised): 66 s on 16 vCPUs (AMD EPYC).", "HSE06 single point, 2 runs (40 atoms, spin-polarised, cell with vacuum): 54 min (8 k-points) and 2.0 h (12 k-points) on 16 vCPUs (AMD EPYC).", "HSE06 single point, unfinished (60 atoms, 6 k-points, spin-polarised, cell with vacuum): 5.1 h on 16 vCPUs (AMD EPYC).", "Together these used 139 vCPU-hours.", "These runs were for 3 cuts of its faces together."]}}